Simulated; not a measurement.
{"formula": "Sc4Mg3Sn", "space_group": "R-3m", "property": "electric field gradients and quadrupole couplings", "method": {"name": "r²SCAN", "program": "dft", "known_error": "In our tests on 74 crystals, none a known magnet or with a U, 83 quadrupole couplings lay typically 10% from the measured ones, but small ones can be far off, and in four salts with nearly degenerate d orbitals Fe's Mössbauer splittings were mostly 1.6 to 3 times too large."}, "notes": ["The gradients are for atoms at rest. Vzz is the tensor's principal value of largest size. A coupling is the size of eQVzz/h, for the isotope's tabulated quadrupole moment Q (Stone, IAEA, INDC(NDS)-0833, 2021). A site's number counts its element's sites in the structure's order.", "Spin–orbit coupling is left out, which can move the gradients at and beside Sn. In our tests it moved some heavy elements' by next to nothing, and Bi's in Bi₂Se₃ by over half.", "The gradients are those of the magnetic state, whose order, uneven filling of the orbitals or slight distortion can give a site a gradient or an asymmetry that the structure's symmetry forbids. Where it makes a site's atoms differ, the largest is given. An NQR line leaves out the hyperfine field of that order, which would split it."], "caution": "Some of these results are doubtful; see the notes after them.", "structure": {"cell": {"a": 5.037, "c": 24.711}, "sites": [["Sc", "6c", 0, 0, 0.1253], ["Sc", "6c", 0, 0, 0.3759], ["Mg", "3a", 0, 0, 0], ["Mg", "6c", 0, 0, 0.254], ["Sn", "3b", 0, 0, 0.5]], "relaxed_in": "r²SCAN", "starting_structure": "a calculated one from the Alexandria database"}, "values": {"sites": {"Sc1": {"Vzz_1e21_V_per_m2": -0.54, "asymmetry": 0.12, "Vzz_axis": "at 59° to its shortest bond (to Sn)", "isotope": "45Sc", "quadrupole_coupling_size_MHz": 2.87, "highest_NQR_line_MHz": 0.614}, "Sc2": {"Vzz_1e21_V_per_m2": 0.62, "asymmetry": 0.22, "Vzz_axis": "along its bonds to Mg and Sn", "isotope": "45Sc", "quadrupole_coupling_size_MHz": 3.31, "highest_NQR_line_MHz": 0.705}, "Mg1": {"Vzz_1e21_V_per_m2": 0.08, "asymmetry": 0.21, "isotope": "25Mg", "quadrupole_coupling_size_MHz": 0.377, "highest_NQR_line_MHz": 0.112}, "Mg2": {"Vzz_1e21_V_per_m2": 0.39, "asymmetry": 0.26, "isotope": "25Mg", "quadrupole_coupling_size_MHz": 1.89, "highest_NQR_line_MHz": 0.56}, "Sn": {"Vzz_1e21_V_per_m2": -2.04, "asymmetry": 0.28}}}, "ground_state": {"method": "r²SCAN", "program": "dft", "energy_above_hull_meV_per_atom": 31, "magnetic_order": "antiferromagnetic", "kind_of_order_is_decided_in_this_method": false}, "notes_on_the_results": {"notes": ["At Mg1, Mg2 and Sn, a coarser mesh of k-points may change the gradient by up to a quarter, or by 0.04 × 10²¹ V/m² where it is small.", "The remaining notes are on the crystal's structure and ground state.", "The magnetic order is undecided, since the lowest states are too close to rank with confidence. Only some starts reach its moments, and DFT often gives such a metal moments that the real one lacks, so this one's may not be real.", "In its magnetic order, a distortion strains the crystal by up to 1.7%, which is averaged out in the structure that is given."]}, "run_times": {"this_property": ["r²SCAN single point with electric field gradients, 2 runs (16 atoms, spin-polarised): 52 s (250 k-points) and 1.8 min (540 k-points) on 16 vCPUs (AMD EPYC)."]}}